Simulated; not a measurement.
{"formula": "La4MgNi", "space_group": "F-43m", "property": "orbital make-up of the electronic states", "method": {"name": "r²SCAN, with Löwdin's projections of the states", "program": "our DFT code", "known_error": "In our tests on 61 crystals, our DFT code and VASP agreed within 0.05 eV on a centre and 1 point on a share nine times in ten, but another choice of orbitals often changes a share by 10 to 60% of itself, and typically moves a centre by 0.1 eV, or by 0.3 for an early metal's d and 0.7 for a metal's p."}, "notes": ["Our DFT code projects the states on free atoms' orbitals, made orthogonal by Löwdin's method, and our own script averages over energy, so counts and shares are approximate.", "A shell's centre is the mean energy of the middle 80% of its filled states, over all its element's atoms, and its marks are the means around their 10% and 90% points. Its count includes its share of the bonds, so a formally empty shell has one too.", "Energies are from the Fermi level, and states are counted down to −12 eV, or −17 for La 5d. A shell may have gaps between its marks, so its centre is a mean and needn't be a level. Weight in a distant band can pull a mark far out, and the centre too.", "Densities of states are of both spins, and are converged to about 5%, except beside narrow peaks and in dips. Those at the Fermi level are averaged over about 0.1 eV, so beside a steep edge they take in its tail.", "The rest of the states lies in shells that aren't named, such as most elements' outer s, or in no orbital, as between the atoms. Most metals' empty p shells aren't projected on, so their neighbours' counts and shares take in part of that weight.", "The d shell of La is wide enough to take in part of the neighbours' states, so its weight in the filled states and at the Fermi level can be too high.", "The f shell of La is empty in the free atom, so its count is mixed in from other states, and its weight in the filled states and at the Fermi level depends much on the projection."], "structure": {"cell": {"a": 14.285}, "sites": [["La", "16e", 0.0946, 0.0946, 0.0946], ["La", "24f", 0.3119, 0, 0], ["La", "24g", 0.5598, 0.25, 0.25], ["Mg", "16e", 0.3277, 0.3277, 0.3277], ["Ni", "16e", 0.8921, 0.8921, 0.8921]], "relaxed_in": "r²SCAN", "starting_structure": "a calculated one from the Materials Project"}, "values": {"filled_shells": {"La 5d": {"electrons_per_atom": 2.4, "centre_eV": -1.24, "lower_mark_eV": -2.8, "upper_mark_eV": -0.2}, "La 4f": {"electrons_per_atom": 0.1, "centre_eV": -1.07, "lower_mark_eV": -2.4, "upper_mark_eV": -0.1}, "Ni 3d": {"electrons_per_atom": 8.8, "centre_eV": -2.08, "lower_mark_eV": -2.3, "upper_mark_eV": -1.6}}, "states_at_the_fermi_level_per_eV_per_atom": 0.95, "mean_states_per_eV_per_atom_in_ranges_from_the_fermi_level": {"−1.5 to 0 eV": 1.01, "−0.3 to 0 eV": 0.96, "0 to 0.3 eV": 1.15, "0 to 1.5 eV": 1.5}, "shares_at_the_fermi_level_percent": {"La 5d": 74, "La 4f": 7, "Ni 3d": 6, "the rest": 14}, "states_at_the_fermi_level_per_eV_per_atom_of_its_element": {"La 5d": 1.05, "La 4f": 0.096, "Ni 3d": 0.35}}, "ground_state": {"method": "r²SCAN", "program": "our DFT code", "energy_above_hull_meV_per_atom": 2, "magnetic_order": "none"}, "notes_on_the_results": {"notes": ["Within 1.5 eV of the Fermi level the density of states, per eV and atom and averaged over about 0.1 eV, is highest (2.20) at the upper end of that range. Within 1.5 eV of the Fermi level it is lowest (0.82) at −1.35 eV."]}, "run_times": {"this_property": ["Our DFT code, r²SCAN single point with density of states (24 atoms, 5×5×5 k-mesh, 8×8×8 k-mesh for the density of states): 95 s on 16 vCPUs (AMD EPYC)."]}}